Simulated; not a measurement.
{"formula": "Zr9Mo4O3", "space_group": "P6_3/mmc", "property": "surface energy and work function", "of": {"face": "(0 0 0 1)", "terminations": ["MoO3, with 3 Zr at 0.53 Å beneath it as cut", "3 Zr, with Zr3Mo3 at 1.60 Å beneath it as cut"]}, "method": {"name": "r²SCAN on a slab", "program": "dft", "known_error": "In our r²SCAN tests, work functions were 0.2 eV too low on average and up to 0.7 (37 faces of 16 crystals), and five elements' mean surface energies within 21% of measurement; compounds' are untested."}, "notes": ["The surface stress is rough: in our test on one face of a metal, it went from 0.8 to 1.9 N/m with the mesh and the thickness.", "The cut breaks 27.8 Zr–Zr (3.24 to 3.25 Å), 13.9 Zr–Mo (3.03 to 3.12 Å), 13.9 Zr–O (2.23 to 2.33 Å) and 4.6 Mo–Mo (2.67 Å) bonds per nm², for the two new faces together.", "The slab's two sides differ, so its energy and stress are their means, and any pair of numbers is in the order of the terminations.", "The slab is bare and stoichiometric. A learned potential (PET-OMat) chose its cut and starting positions, from which r²SCAN relaxed it, with its middle held. A reconstruction may have been missed, and no other thickness was tried."], "values": {"mean_surface_energy_J_per_m2": 2.33, "work_function_eV": [3.32, 3.3], "mean_tensile_surface_stress_averaged_over_directions_N_per_m": 1.1, "outer_atoms_move_out_from_slab_middle_A": [{"Mo": -0.27, "O": -0.27}, {"Zr": -0.26}]}, "structure": {"cell": {"a": 8.654, "c": 8.493}, "sites": [["Zr", "6h", 0.4539, 0.9078, 0.25], ["Zr", "12k", 0.2052, 0.4104, 0.562], ["Mo", "2a", 0, 0, 0], ["Mo", "6h", 0.1077, 0.2154, 0.25], ["O", "6g", 0.5, 0, 0]], "relaxed_in": "r²SCAN", "starting_structure": "a calculated one from the Materials Cloud three-dimensional crystals database, as copied in the data set Massive Atomic Diversity", "slab": {"atoms": 64, "thickness_A": 17.0, "surface_cell": {"a": 8.65, "b": 8.65, "gamma": 120.0}}}, "ground_state": {"method": "r²SCAN", "program": "dft", "energy_above_hull_meV_per_atom": 0, "magnetic_order": "none"}, "notes_on_the_results": {"notes": ["Another cut of this face gives 2.14 J/m², as the mean of its two sides."]}, "run_times": {"this_property": ["The learned potential PET-OMat, first guess at the structure, which DFT may not use (32 atoms): 13 s on 4 vCPUs (AMD EPYC).", "The learned potential PET-OMat, screening and relaxations of candidate slabs, 4 runs: from 51 s (at most 112 atoms, 1 face) to 6.2 min (at most 112 atoms, 7 faces) on 16 vCPUs, summing to 14 min.", "r²SCAN relaxation in a fixed cell, 2 runs (64 atoms, 25 k-points, cell with vacuum): 8 s (6 steps) and 8 s (7 steps) on one H100 GPU.", "r²SCAN relaxation in a fixed cell, 4 runs (cell with vacuum): from 88 s (64 atoms, 25 k-points, 7 steps) to 4.5 min (96 atoms, 15 k-points, 6 steps) on 16 vCPUs, summing to 10 min.", "r²SCAN single point, 2 runs: 1.7 min (32 atoms, 392 k-points) and 9.4 min (64 atoms, 49 k-points, cell with vacuum) on 4 vCPUs (Intel Xeon 6975P-C).", "r²SCAN single point, 5 runs: from 49 s (64 atoms, 49 k-points, cell with vacuum) to 3.0 min (96 atoms, 28 k-points, cell with vacuum) on 16 vCPUs, summing to 8.0 min.", "r²SCAN single point, 2 runs: 5 s (32 atoms, 420 k-points) and 6 s (64 atoms, 49 k-points, cell with vacuum) on one H100 GPU.", "Together these used 9.4 vCPU-hours and 26 s of an H100.", "These runs were for 6 cuts of its faces together."]}}